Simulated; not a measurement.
{"formula": "RbAgBiCl6", "space_group": "C2", "property": "relaxed structure and formation energy", "method": {"name": "r²SCAN+rVV10", "program": "dft"}, "notes": ["A learned potential took the relaxation's first steps, and DFT finished it. No distortion of lower symmetry was looked for, except any that an order of spins or orbitals brings, so the crystal may be unstable against one.", "The values with spin–orbit coupling rest on a further run, with no atom moved and the spins started along c. All the others leave it out. In our tests on four compounds of Pb, formation energies lay 0.12 eV per atom below measured enthalpies on average without the coupling, and 0.03 below with it.", "The hull is built from a list of measured and predicted phases of these elements, in the same method. Most of those were relaxed by a learned potential and then loosely by DFT, which in a few left the potential's cell as it was.", "In our tests the cohesive energies of 22 transition metals missed by 0.4 eV per atom on average, and a compound carries its elements' errors in proportion.", "Without spin–orbit coupling, which lowers free atoms of Tl, Pb, Bi and Po, the cohesive energy is too high.", "A label such as Cl1 counts that element's sites, in the structure's order.", "The formation energy is relative to bcc Rb, fcc Ag, rhombohedral Bi and Cl₂ molecules.", "Our list of phases has no other structure of this formula, so none was compared.", "Its gap is called direct or indirect in the zone of the magnetic cell, which is twice as large as the crystal's primitive cell and folds its bands.", "Without a U, the gap in r²SCAN+rVV10 of a compound with moments on an open d shell can be several times too narrow.", "r²SCAN+rVV10 can choose the wrong magnetic order, or give one to a crystal that really has none."], "caution": "Some of these results are doubtful; see the notes after them.", "values": {"formation_energy_eV_per_atom": -1.239, "energy_above_hull_meV_per_atom": 66, "cohesive_energy_eV_per_atom": 2.84, "band_gap_eV": 0.66, "gap_is_direct": false, "least_direct_gap_eV": 0.76, "density_g_per_cm3": 3.55, "volume_Å3_per_atom": 31.96, "magnetic_order": "antiferromagnetic", "kind_of_order_is_decided_in_this_method": false, "net_moment_μB_per_formula_unit": 0.0, "formation_energy_with_spin_orbit_eV_per_atom": -1.191, "band_gap_with_spin_orbit_eV": 0.65, "dimensions_of_bonding": 3, "is_polar": true, "nearest_neighbours_Å": {"Ag–Cl": 2.46, "Bi–Cl": 2.61, "Rb–Cl": 3.23}, "neighbours": {"Rb": "6 Cl (2 at 3.23 and 4 at 3.24 Å) [RbCl₆ octahedron, angles 84 to 102°]", "Ag": "6 Cl (2 at 2.46, 2 at 2.49 and 2 at 2.97 Å) [AgCl₆ octahedron, uneven bonds, angles 82 to 101°]", "Bi": "6 Cl (2 at 2.61, 2 at 2.75 and 2 at 2.83 Å) [BiCl₆ octahedron, angles 76 to 104°]", "Cl1": "1 Ag at 2.46 Å, 1 Bi at 2.83 Å (Ag–Cl–Bi 97°) and 1 Rb at 3.23 Å", "Cl2": "1 Bi at 2.61 Å, 1 Ag at 2.97 Å and 1 Rb at 3.24 Å", "Cl3": "1 Ag at 2.49 Å, 1 Bi at 2.75 Å (Ag–Cl–Bi 101°) and 1 Rb at 3.24 Å"}, "shortest_distances_of_other_pairs_Å": {"Ag–Bi": 3.98}, "lowest_mixture_of_other_formulas": [{"formula": "RbAgCl3", "space_group": "Pm-3m", "share_of_atoms": 0.556, "formation_energy_eV_per_atom": -1.366, "structure_is_from": "the Materials Project"}, {"formula": "BiCl3", "space_group": "Cmc2_1", "share_of_atoms": 0.444, "formation_energy_eV_per_atom": -1.23, "structure_is_from": "our own calculations"}], "energy_above_that_mixture_meV_per_atom": 66}, "structure": {"cell": {"a": 7.15, "b": 11.685, "c": 6.902, "beta": 93.79}, "sites": [["Rb", "2a", 0, 0, 0], ["Ag", "2b", 0, 0.3215, 0.5], ["Bi", "2b", 0, 0.6617, 0.5], ["Cl", "4c", 0.1187, 0.4707, 0.7277], ["Cl", "4c", 0.1781, 0.7988, 0.7471], ["Cl", "4c", 0.1781, 0.1742, 0.696]], "relaxed_in": "r²SCAN+rVV10", "before_relaxation": {"source": "a calculated one from the Alexandria database", "space_group": "C2", "cell": {"a": 7.336, "b": 11.89, "c": 7.242, "beta": 93.89}, "sites": [["Rb", "2a", 0, 0, 0], ["Ag", "2b", 0, 0.3235, 0.5], ["Bi", "2b", 0, 0.6644, 0.5], ["Cl", "4c", 0.1204, 0.4735, 0.7156], ["Cl", "4c", 0.1698, 0.8005, 0.7387], ["Cl", "4c", 0.1802, 0.1764, 0.6847]]}}, "notes_on_the_results": {"notes": ["The lowest orders that were compared lie within 1 meV per magnetic atom of each other, so in this method the crystal would order only below about 10 K, if at all, unless other pairs of spins couple more strongly.", "Through its 6 Cl, Ag shares edges with 3 Bi. Through its 6 Cl, Bi shares edges with 3 Ag. That count leaves out Rb.", "The magnetic order is undecided, since the lowest states are too close to rank with confidence.", "The gap depends on the order: in r²SCAN+rVV10 and on the same k-points, another state, with a net moment of 1.0 μB per formula unit, has a gap that is 0.11 eV narrower.", "Spin–orbit coupling changes the gap by at most a third, and on average narrows the direct gaps by under a third of the least one, so the bands are taken not to be inverted by it."], "on_the_method": {"known_error": "On compounds with a large volume per atom in our tests, it missed measured formation enthalpies by 0.06 eV per atom and volumes by 1.7% on average. Its competing phases and elements may have used any of our builds. Put on one zero, their energies agreed within 0.13 meV per atom in nine of ten, but about one magnetic run in fifty ended in another state."}}, "run_times": {"relaxation_and_ground_state": ["The learned potential PET-MAD, first guess at the structure, which DFT may not use (9 atoms): 12 s on 4 vCPUs (Intel Xeon).", "r²SCAN+rVV10 single point, 2 runs (9 atoms): 15 s (72 k-points, light settings) and 25 s (32 k-points, spin-polarised) on 4 vCPUs (Intel Xeon).", "r²SCAN+rVV10 single point, 13 runs (spin-polarised): from 7 s (9 atoms, 96 k-points, light settings) to 25 s (18 atoms, 80 k-points) on 16 vCPUs, summing to 3.4 min.", "r²SCAN+rVV10 relaxation (9 atoms, 60 k-points, spin-polarised, 7 steps): 31 s on 16 vCPUs (Intel Xeon).", "r²SCAN+rVV10 single point with band energies, 3 runs (18 atoms, spin-polarised): from 22 s (24 k-points, bands at 12 k-points) to 2.1 min (80 k-points, bands at 107 k-points) on 16 vCPUs (Intel Xeon), summing to 3.6 min.", "r²SCAN+rVV10+SOC single point with band energies, 2 runs (18 atoms, 24 k-points): 52 s (bands at 12 k-points) and 74 s (with a search for the band edges over many further k-points) on 16 vCPUs (Intel Xeon).", "Together these used 2.6 vCPU-hours."]}}